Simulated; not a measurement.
{"formula": "Sr2ZnP2", "space_group": "Ibam", "property": "phonon spectrum", "method": {"name": "harmonic phonons by finite displacements in r²SCAN+rVV10", "program": "The DFT code for the forces and phonopy 4.13 for the interpolation, with our own scripts for the force constants and sums", "known_error": "In our tests of r²SCAN on insulators without moments, the highest optical frequency at Γ, without any longitudinal shift, was typically 1.3% from the measured one (91 crystals) and the entropy at 298 K 1.2% (62), with nine in ten within about 6 and 4%, but one soft polar mode was 30% too low."}, "notes": ["The force constants are from frozen waves at 5 distinct wavevectors, on a superlattice that is at least 12 Å across.", "The LO–TO splitting is from Born charges and ε∞ found by perturbation theory with r²SCAN.", "The optical frequencies at Γ are without the shift of the longitudinal modes.", "The sums over the modes are given whether or not the crystal survives to each temperature, and leave out anharmonicity and thermal expansion.", "An instability between the calculated wavevectors could be missed, as could a weak one to a uniform strain.", "The Debye temperature is that of a Debye spectrum with the same mean frequency, and can lie far from the usual one, which rests on the sound waves.", "The dispersion's lines are in the reciprocal axes of the conventional cell, and run from Γ up to the wave that doubles the primitive cell. A point with * is interpolated, which is least sure for the lowest branches, and can make a real mode imaginary. At ζ = 0 the longitudinal modes have their shift for that direction.", "Wavevectors q are in the reciprocal axes of the conventional cell. After ≡ comes the shortest equivalent one."], "caution": "The crystal's structure or ground state is in some doubt; see the notes after the results.", "structure": {"cell": {"a": 6.443, "b": 12.456, "c": 6.173}, "sites": [["Sr", "8j", 0.1912, 0.3594, 0], ["Zn", "4a", 0, 0, 0.25], ["P", "8j", 0.2089, 0.1109, 0]], "relaxed_in": "r²SCAN+rVV10", "starting_structure": "a calculated one from the Open Quantum Materials Database"}, "values": {"has_imaginary_modes": false, "highest_frequency_cm-1": 309, "optical_frequencies_at_gamma_cm-1": [88, 88, 98, 104, 106, 109, 109, 114, 129, 136, 146, 147, 151, 161, 170, 186, 187, 196, 201, 204, 233, 246, 252, 253, 261, 283, 298], "highest_longitudinal_frequency_at_gamma_cm-1": 309, "frequencies_at_zone_boundary_cm-1": {"q = (0, 0, 1) ≡ (0, 1, 0)": [51, 52, 69, 72, 79, 89, 96, 102, 113, 115, 130, 135, 137, 142, 145, 157, 160, 166, 168, 182, 187, 213, 214, 229, 231, 258, 267, 276, 296, 305], "q = (1/2, 1/2, 0)": [60, 67, 71, 74, 76, 88, 95, 107, 110, 110, 119, 129, 138, 142, 155, 160, 161, 172, 182, 200, 204, 213, 217, 234, 243, 248, 261, 280, 297, 309], "q = (0, 1/2, 1/2)": [68, 68, 77, 77, 86, 86, 103, 103, 109, 109, 122, 122, 147, 147, 159, 159, 163, 163, 179, 179, 190, 190, 242, 242, 249, 249, 281, 281, 290, 290], "q = (1/2, 0, 1/2)": [70, 70, 82, 82, 89, 89, 91, 91, 95, 95, 128, 128, 151, 151, 162, 162, 178, 178, 180, 180, 190, 190, 241, 241, 253, 253, 267, 267, 296, 296]}, "dispersion_cm-1": {"(ζ, 0, 0)": {"ζ = 0": [0, 0, 0, 88, 88, 98, 104, 106, 109, 109, 114, 129, 137, 146, 147, 151, 170, 186, 187, 187, 201, 204, 217, 233, 246, 253, 261, 283, 298, 298], "ζ = 1/2*": [60, 65, 71, 72, 83, 90, 90, 98, 109, 112, 118, 135, 136, 143, 154, 154, 168, 171, 183, 197, 206, 213, 219, 237, 237, 251, 262, 278, 299, 306], "ζ = 1": [51, 52, 69, 72, 79, 89, 96, 102, 113, 115, 130, 135, 137, 142, 145, 157, 160, 166, 168, 182, 187, 213, 214, 229, 231, 258, 267, 276, 296, 305]}, "(0, ζ, 0)": {"ζ = 0": [0, 0, 0, 88, 88, 98, 106, 106, 109, 109, 114, 129, 137, 146, 147, 151, 161, 171, 186, 196, 201, 204, 206, 233, 246, 252, 261, 283, 298, 309], "ζ = 1/2*": [33, 36, 66, 79, 80, 92, 98, 101, 104, 120, 123, 132, 141, 143, 145, 154, 162, 165, 178, 190, 192, 208, 212, 231, 237, 255, 265, 280, 297, 307], "ζ = 1": [51, 52, 69, 72, 79, 89, 96, 102, 113, 115, 130, 135, 137, 142, 145, 157, 160, 166, 168, 182, 187, 213, 214, 229, 231, 258, 267, 276, 296, 305]}, "(0, 0, ζ)": {"ζ = 0": [0, 0, 0, 88, 88, 98, 104, 106, 109, 109, 114, 136, 137, 146, 147, 151, 161, 170, 186, 187, 196, 201, 233, 246, 252, 253, 261, 283, 296, 298], "ζ = 1/2*": [59, 63, 76, 83, 83, 93, 100, 104, 105, 110, 114, 130, 146, 155, 155, 157, 159, 170, 174, 183, 186, 193, 239, 245, 252, 252, 279, 281, 285, 294], "ζ = 1": [51, 52, 69, 72, 79, 89, 96, 102, 113, 115, 130, 135, 137, 142, 145, 157, 160, 166, 168, 182, 187, 213, 214, 229, 231, 258, 267, 276, 296, 305]}}, "density_of_states": {"bin_width_cm-1": 20, "percent_of_modes": [0, 1, 3, 8, 14, 9, 6, 11, 11, 8, 3, 4, 8, 5, 6, 2]}, "mean_frequency_cm-1": 164, "mean_frequency_by_element_cm-1": {"Sr": 113, "Zn": 149, "P": 222}, "debye_temperature_of_the_mean_frequency_K": 314, "widest_gap_cm-1": 0, "zero_point_energy_meV_per_atom": 30.4, "vibrational_free_energy_meV_per_atom": {"50 K": 30, "100 K": 26, "200 K": 6, "298 K": -24, "600 K": -161, "1000 K": -402}, "vibrational_entropy_J_per_K_mol_atoms": {"50 K": 3.7, "100 K": 11.8, "200 K": 25.2, "298 K": 34.3, "600 K": 51.2, "1000 K": 63.9}, "isochoric_heat_capacity_J_per_K_mol_atoms": {"50 K": 7.6, "100 K": 16.1, "200 K": 21.9, "298 K": 23.5, "600 K": 24.6, "1000 K": 24.8}, "isochoric_specific_heat_at_298_K_J_per_g_K": 0.388, "mean_on_site_force_constant_N_per_m": {"Sr": 75, "Zn": 99, "P": 96}, "rms_displacement_along_one_axis_at_298_K_Å": {"Sr": 0.101, "Zn": 0.099, "P": 0.094}, "rms_displacement_along_one_axis_at_0_K_Å": {"Sr": 0.044, "Zn": 0.046, "P": 0.053}, "rms_displacement_by_axis_at_298_K_Å": {"Sr": {"a": 0.105, "b": 0.098, "c": 0.101}, "Zn": {"a": 0.097, "b": 0.104, "c": 0.096}, "P": {"a": 0.1, "b": 0.093, "c": 0.091}}}, "ground_state": {"method": "r²SCAN+rVV10", "program": "dft", "energy_above_hull_meV_per_atom": 0, "magnetic_order": "none"}, "notes_on_the_results": {"notes": ["The zone's boundary is listed only where a wave doubles the cell. The softest mode there has 52% of its kinetic energy on Sr, 29% on Zn and 19% on P, and moves the atoms mostly along c. Zn moves furthest.", "The spectrum has no gap wider than 6 cm⁻¹.", "The remaining notes are on the crystal's structure and ground state.", "At its size, the gap in r²SCAN+rVV10 is typically 20 to 40% too narrow, by our tests, and can be under half the real one."]}, "run_times": {"this_property": ["r²SCAN+rVV10 single point (10 atoms, 128 k-points): 13 s on 4 vCPUs (AMD EPYC).", "r²SCAN+rVV10 single point, 41 runs: from 8 s (10 atoms, 128 k-points) to 21 s (20 atoms, 64 k-points) on 16 vCPUs (AMD EPYC), summing to 11 min.", "r²SCAN DFPT permittivity and Born charges with their ground state (10 atoms, 96 k-points, further k-points of its own for the field's response): 22 s on 16 vCPUs (AMD EPYC).", "phonopy, phonon spectrum and thermal properties from given force constants (10 atoms): 4 s on 4 vCPUs (AMD EPYC).", "phonopy, phonon density of states from given force constants (10 atoms): 3 s on 4 vCPUs (AMD EPYC).", "phonopy, phonon dispersion from given force constants (10 atoms): 2 s on 4 vCPUs (AMD EPYC).", "Together these used 3.1 vCPU-hours."]}}